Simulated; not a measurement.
{"material": "amorphous SiO₂/largely crystalline HfO₂ with an oxide layer of 75% Lu and 25% Nb", "family": "dipole layers between amorphous silica and largely crystalline hafnia", "design": {"dopant": "Lu", "codopant": "Nb", "share": 25}, "added_cations_1e14_per_cm2": {"Lu": 5.44, "Nb": 1.81}, "method": "Learned potentials made this structure. NEP89 quenched the two films, and PET-MAD relaxed them, and then, with every mass set to 25 u, melted the middle of the stack at 5000 K, held it at 3200 K for 4.5 ps, cooled it to 1400 K in 9 ps and then to 100 K, and relaxed it. r²SCAN at 500 eV (PAW, Γ point, dipole correction) then relaxed it for up to 12 steps, towards 0.12 eV/Å. Atoms tagged 0 stayed where the potentials put them, and those tagged 2 moved as one body. The undoped stacks' and crystalline oxides' values were calculated beforehand in the DFT code, with the same PAW files. A threshold shift is the vacuum step of a blank, which is the same stack with a layer of HfO₂, less this stack's.", "check_against_measurements": "This method missed its check: for six elements, differences between mean shifts were 0.32 V off, where 0.25 was allowed and predicting no change gives 0.44. That supports a large change's direction, and not its size. The other quantities are unchecked. No measured shift was compared for Lu. No measured shift was compared for Nb.", "limits": "There is no silicon channel, gate metal or fixed charge, and the layer was put at the interface by hand. The potentials have no explicit long-range electrostatics. PET-MAD's energies favour large dipoles more than r²SCAN's do, so it probably exaggerates differences between layers. The slab's free faces can set its gap. The melt's height is fixed by an assumed volume for each oxide, which the added thickness mostly repeats.", "note": "This is one small glass. Its step scatters from glass to glass by 0.6 to 1.2 V, depending on the layer, so only the mean of many is a prediction. A state's shares are as the DFT code divides it among the atoms, and another division would give other shares.", "zero_of_the_shifts": "The blank only adds HfO₂ to HfO₂, which should shift nothing, yet its vacuum step lies 0.26 ± 0.05 V from that of the stack with no layer, for an unknown cause. So the zero of these shifts is unsure by about that much, and those from the blank were mostly more negative than the measured ones. This layer's mean shift is negative from the blank and positive from the stack with no layer, so the calculation doesn't show which way it moves a threshold.", "threshold_shift_of_all_cells_V": {"mean": -0.088, "standard_error": 0.078, "cells": 126, "mean_from_the_stack_with_no_layer": 0.186}, "r2SCAN": {"vacuum_step_hafnia_less_silica_eV": -2.389, "slab_gap_eV": 3.721, "highest_filled_state_shares": {"O": 0.85, "Si": 0.03, "Hf": 0.0, "Lu": 0.12, "Nb": 0.0}, "lowest_empty_state_shares": {"O": 0.39, "Si": 0.0, "Hf": 0.6, "Lu": 0.0, "Nb": 0.01}, "threshold_shift_V": 0.772, "largest_force_left_eV_per_angstrom": 0.092, "dopants": {"Lu": {"effective_coordination_number": 5.05, "oxygen_bond_angstrom": 2.185, "share_of_its_oxygens_on_Si": 0.38, "share_of_its_oxygens_on_Hf": 0.58}, "Nb": {"effective_coordination_number": 4.37, "oxygen_bond_angstrom": 1.896, "share_of_its_oxygens_on_Si": 0.25, "share_of_its_oxygens_on_Hf": 0.38}}, "Si_O_Si_bridges": 43, "oxygens_on_one_Si": 10, "O_O_bonds": 0}, "structure_from_the_learned_potentials": {"cell_angstrom": [10.5, 10.5, 29.0], "elements": "O O O O Si O Si O O O O O Si O O Si Si Si O Si Si O O O Si O Si O O Si O O O Si O O O O O Si Si O O Si O O O O O Si Si O O O O O O Si Si O Si O O O Si Si O O Si O O Si O O Hf Hf O O O O O O O O O Hf Hf O Hf O Hf Hf Hf Hf O O Hf O Hf O O O O O O O O Hf Hf O Hf Hf Hf O O O Hf O O O O O O Hf O Hf O O O O O O Hf Hf O O O Hf O O O O Hf Hf O O Lu O O Lu O Nb Nb Lu O O O O O Lu Lu O O Lu O O", "tags": "1011000011011110101110010000111011011111000100010111010000001110010100101121121211222112121112222122121112122222112222212112111112122121111222121111111111111111111111", "positions_angstrom": [[4.59, 7.268, 10.496], [8.443, 6.073, 7.869], [8.229, 5.442, 13.331], [5.319, 0.03, 11.824], [9.724, 2.888, 8.351], [2.887, 0.908, 8.055], [4.263, 3.494, 7.023], [10.034, 6.24, 5.859], [0.534, 9.082, 10.321], [3.049, 8.223, 14.028], [4.219, 4.968, 6.356], [10.101, 6.726, 10.092], [3.326, 10.453, 9.264], [5.029, 4.635, 10.592], [2.057, 6.992, 10.593], [7.697, 0.242, 5.88], [3.865, 0.764, 11.978], [8.454, 5.959, 6.236], [6.754, 1.666, 10.227], [4.88, 5.994, 11.472], [6.797, 6.069, 13.834], [3.634, 6.554, 8.218], [2.22, 6.694, 6.053], [2.846, 0.184, 10.819], [1.938, 1.7, 6.969], [7.77, 4.581, 5.646], [6.352, 8.117, 6.14], [4.83, 7.526, 5.996], [8.084, 5.441, 10.513], [5.994, 0.268, 10.385], [5.167, 4.095, 18.014], [3.028, 2.708, 6.267], [8.922, 8.734, 8.811], [9.142, 5.692, 9.3], [8.655, 2.882, 7.163], [9.239, 2.04, 9.688], [7.876, 8.856, 19.869], [3.682, 5.738, 12.51], [2.983, 8.897, 8.963], [8.172, 1.996, 10.927], [7.491, 9.409, 8.523], [9.236, 10.458, 5.437], [0.541, 7.594, 7.954], [3.294, 7.418, 9.544], [6.641, 9.567, 5.408], [3.904, 3.24, 8.615], [10.012, 4.357, 8.985], [7.018, 9.597, 10.041], [6.643, 8.289, 7.723], [3.86, 3.508, 10.258], [8.635, 4.709, 11.887], [1.363, 2.571, 15.551], [7.672, 0.173, 7.514], [0.285, 7.348, 12.589], [0.144, 10.117, 7.722], [0.609, 8.67, 5.553], [5.844, 3.1, 6.852], [0.024, 8.908, 8.802], [0.727, 7.261, 6.354], [7.322, 1.73, 5.328], [0.567, 7.611, 11.031], [4.13, 2.282, 11.391], [2.394, 3.998, 10.597], [1.306, 0.767, 5.796], [0.179, 10.134, 6.091], [3.317, 9.648, 14.687], [0.671, 2.4, 7.769], [10.183, 4.483, 12.016], [3.73, 6.478, 6.62], [7.495, 7.1, 5.594], [4.915, 0.187, 9.198], [7.357, 3.101, 6.234], [7.296, 10.291, 14.588], [10.385, 2.009, 19.93], [7.551, 7.272, 23.244], [1.234, 3.787, 19.545], [10.292, 0.532, 14.093], [8.699, 2.022, 23.672], [8.475, 0.169, 18.26], [9.025, 3.774, 21.859], [6.096, 6.472, 12.439], [0.292, 9.114, 19.836], [3.448, 5.518, 23.669], [1.051, 3.769, 21.666], [1.012, 9.022, 23.624], [1.347, 0.498, 19.543], [9.143, 2.072, 18.114], [8.7, 9.02, 23.672], [6.558, 3.795, 19.51], [6.3, 3.774, 21.659], [4.247, 9.104, 17.978], [3.92, 2.212, 18.242], [1.226, 7.151, 19.622], [7.551, 3.772, 23.245], [3.454, 9.026, 23.668], [6.258, 9.024, 23.613], [4.89, 9.024, 22.139], [3.107, 0.21, 18.443], [10.142, 9.023, 22.15], [3.454, 2.023, 23.668], [2.422, 2.167, 19.859], [3.77, 3.772, 21.851], [4.831, 1.969, 16.552], [0.048, 7.192, 18.063], [6.063, 10.024, 17.815], [3.775, 7.273, 21.859], [2.42, 5.468, 19.754], [4.89, 2.024, 22.138], [7.554, 0.271, 23.245], [1.01, 2.024, 23.626], [10.142, 2.023, 22.151], [2.304, 3.771, 23.249], [6.85, 0.108, 19.576], [9.206, 1.598, 16.07], [9.023, 7.275, 21.854], [6.254, 5.523, 23.616], [2.304, 7.272, 23.249], [6.301, 7.271, 21.657], [1.053, 7.275, 21.665], [10.399, 5.464, 20.001], [3.774, 0.275, 21.852], [5.253, 7.208, 17.864], [5.188, 9.025, 19.959], [2.309, 0.272, 23.25], [1.906, 5.028, 14.279], [6.565, 7.248, 19.507], [7.859, 3.32, 11.782], [7.694, 2.078, 19.633], [5.18, 2.029, 19.836], [1.006, 5.527, 23.617], [5.143, 5.618, 20.038], [8.696, 5.525, 23.668], [4.888, 5.522, 22.14], [3.846, 5.698, 18.337], [6.258, 2.025, 23.612], [2.859, 7.761, 18.669], [7.653, 5.493, 19.599], [1.35, 4.546, 16.111], [7.857, 7.42, 17.799], [9.027, 0.272, 21.859], [1.052, 0.271, 21.669], [6.302, 0.272, 21.659], [9.305, 8.816, 18.167], [10.138, 5.526, 22.144], [7.409, 7.322, 14.673], [2.898, 5.876, 16.528], [9.628, 7.21, 14.585], [5.747, 5.272, 14.805], [4.493, 9.3, 15.851], [1.623, 5.112, 12.105], [7.766, 3.64, 17.608], [8.366, 1.136, 14.086], [0.599, 0.929, 15.714], [9.141, 5.516, 18.006], [0.443, 0.681, 17.74], [8.48, 0.953, 12.147], [3.469, 0.356, 13.516], [10.143, 5.635, 15.896], [9.267, 8.804, 16.113], [6.92, 8.888, 16.075], [6.212, 3.419, 16.029], [2.586, 3.767, 17.871], [10.5, 3.755, 17.883], [3.622, 6.311, 14.533], [7.351, 2.607, 14.46], [2.051, 10.179, 15.596]]}, "structure_after_r2SCAN": {"cell_angstrom": [10.5, 10.5, 29.0], "elements": "O O O O Si O Si O O O O O Si O O Si Si Si O Si Si O O O Si O Si O O Si O O O Si O O O O O Si Si O O Si O O O O O Si Si O O O O O O Si Si O Si O O O Si Si O O Si O O Si O O Hf Hf O O O O O O O O O Hf Hf O Hf O Hf Hf Hf Hf O O Hf O Hf O O O O O O O O Hf Hf O Hf Hf Hf O O O Hf O O O O O O Hf O Hf O O O O O O Hf Hf O O O Hf O O O O Hf Hf O O Lu O O Lu O Nb Nb Lu O O O O O Lu Lu O O Lu O O", "tags": "1011000011011110101110010000111011011111000100010111010000001110010100101121121211222112121112222122121112122222112222212112111112122121111222121111111111111111111111", "positions_angstrom": [[4.671, 7.412, 10.375], [8.443, 6.073, 7.869], [8.269, 5.524, 13.23], [5.323, 0.134, 11.792], [9.724, 2.888, 8.351], [2.887, 0.908, 8.055], [4.263, 3.494, 7.023], [10.034, 6.24, 5.859], [0.559, 9.144, 10.3], [3.089, 8.493, 13.739], [4.219, 4.968, 6.356], [10.203, 6.715, 10.084], [3.345, 10.487, 9.25], [5.114, 4.754, 10.449], [2.128, 7.069, 10.545], [7.697, 0.242, 5.88], [3.902, 0.934, 11.901], [8.454, 5.959, 6.236], [6.764, 1.694, 10.148], [4.986, 6.123, 11.311], [6.932, 6.343, 13.629], [3.634, 6.554, 8.218], [2.22, 6.694, 6.053], [2.875, 0.311, 10.782], [1.938, 1.7, 6.969], [7.77, 4.581, 5.646], [6.352, 8.117, 6.14], [4.83, 7.526, 5.996], [8.146, 5.53, 10.504], [6.015, 0.297, 10.349], [5.326, 4.482, 17.71], [3.028, 2.708, 6.267], [8.923, 8.722, 8.834], [9.188, 5.72, 9.277], [8.655, 2.882, 7.163], [9.27, 2.012, 9.649], [8.049, 9.289, 19.533], [3.79, 5.853, 12.345], [2.966, 8.951, 8.92], [8.18, 2.022, 10.846], [7.491, 9.409, 8.523], [9.236, 10.458, 5.437], [0.541, 7.594, 7.954], [3.336, 7.493, 9.484], [6.641, 9.567, 5.408], [3.904, 3.24, 8.615], [10.012, 4.357, 8.985], [7.03, 9.609, 10.047], [6.643, 8.289, 7.723], [3.925, 3.619, 10.207], [8.7, 4.736, 11.838], [1.638, 2.824, 15.4], [7.672, 0.173, 7.514], [0.406, 7.434, 12.525], [0.144, 10.117, 7.722], [0.609, 8.67, 5.553], [5.844, 3.1, 6.852], [0.024, 8.908, 8.802], [0.727, 7.261, 6.354], [7.322, 1.73, 5.328], [0.644, 7.675, 10.968], [4.207, 2.435, 11.351], [2.456, 4.109, 10.517], [1.306, 0.767, 5.796], [0.179, 10.134, 6.091], [3.372, 9.866, 14.496], [0.671, 2.4, 7.769], [10.236, 4.45, 12.019], [3.73, 6.478, 6.62], [7.495, 7.1, 5.594], [4.936, 0.175, 9.17], [7.357, 3.101, 6.234], [7.403, 10.619, 14.502], [10.57, 2.409, 19.61], [7.752, 7.692, 22.909], [1.422, 4.187, 19.234], [10.499, 0.866, 13.83], [8.9, 2.443, 23.337], [8.554, 0.594, 17.892], [9.226, 4.194, 21.524], [6.195, 6.683, 12.248], [0.463, 9.517, 19.55], [3.65, 5.939, 23.334], [1.252, 4.19, 21.331], [1.213, 9.442, 23.29], [1.524, 0.891, 19.238], [9.31, 2.457, 17.822], [8.901, 9.441, 23.337], [6.744, 4.2, 19.179], [6.501, 4.195, 21.324], [4.375, 9.508, 17.677], [4.08, 2.607, 17.944], [1.396, 7.56, 19.291], [7.752, 4.192, 22.91], [3.656, 9.446, 23.333], [6.46, 9.444, 23.278], [5.092, 9.445, 21.804], [3.266, 0.613, 18.159], [10.344, 9.443, 21.815], [3.655, 2.443, 23.333], [2.598, 2.569, 19.556], [3.971, 4.192, 21.516], [4.95, 2.328, 16.251], [0.217, 7.627, 17.743], [6.168, 10.429, 17.493], [3.976, 7.693, 21.524], [2.596, 5.873, 19.427], [5.091, 2.444, 21.803], [7.755, 0.691, 22.91], [1.211, 2.444, 23.292], [10.343, 2.444, 21.816], [2.505, 4.191, 22.914], [6.992, 0.531, 19.233], [9.45, 1.97, 15.791], [9.224, 7.696, 21.519], [6.455, 5.943, 23.281], [2.505, 7.692, 22.914], [6.502, 7.691, 21.322], [1.254, 7.695, 21.33], [10.579, 5.876, 19.665], [3.975, 0.695, 21.517], [5.446, 7.622, 17.525], [5.358, 9.427, 19.638], [2.51, 0.692, 22.915], [2.081, 5.242, 14.09], [6.752, 7.669, 19.181], [7.884, 3.374, 11.657], [7.884, 2.494, 19.345], [5.373, 2.427, 19.515], [1.208, 5.947, 23.282], [5.322, 6.05, 19.71], [8.898, 5.945, 23.333], [5.089, 5.942, 21.806], [4.025, 6.116, 18.024], [6.459, 2.445, 23.277], [3.052, 8.151, 18.392], [7.82, 5.905, 19.273], [1.509, 4.839, 15.89], [8.043, 7.845, 17.482], [9.228, 0.692, 21.524], [1.254, 0.692, 21.334], [6.503, 0.692, 21.324], [9.506, 9.285, 17.842], [10.339, 5.946, 21.809], [7.581, 7.627, 14.383], [2.978, 6.28, 16.279], [9.794, 7.57, 14.412], [5.855, 5.644, 14.649], [4.617, 9.502, 15.56], [1.657, 5.214, 11.992], [7.933, 4.018, 17.302], [8.515, 1.399, 13.95], [0.799, 1.208, 15.445], [9.321, 5.926, 17.701], [0.546, 0.933, 17.481], [8.517, 0.994, 12.052], [3.472, 0.652, 13.445], [10.308, 5.968, 15.658], [9.453, 9.219, 15.819], [6.983, 9.121, 15.857], [6.341, 3.772, 15.742], [2.763, 4.155, 17.582], [10.669, 4.128, 17.59], [3.753, 6.611, 14.293], [7.516, 2.892, 14.257], [2.144, 10.31, 15.496]]}, "run_times": ["melt and quench of 2 cells with the learned potential PET-MAD, 64 runs (166 atoms): 3,004 to 6,030 s each on 4 vCPUs (AMD EPYC).", "r²SCAN relaxation, 127 runs (166 atoms): 113 to 1,209 s each on 16 vCPUs (AMD EPYC, Intel Xeon).", "HSE06 single point, 4 runs (166 atoms): 428 to 587 s each on 16 vCPUs (AMD EPYC)."]}